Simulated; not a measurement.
{"formula": "Ba2TiOF6", "space_group": "Cc", "property": "surface energy and band edges", "of": {"face": "(0 1 0)", "termination": "F, with BaF at 0.10 Å beneath it as cut"}, "method": {"name": "r²SCAN on a slab, with HSE06 for the band edges that are marked so", "program": "dft", "known_error": "In our tests on ten faces, ionisation energies were on average 0.4 eV off in HSE06 and 0.8 in r²SCAN, and up to 1.1 and 1.7 too low (MgO), and seven faces' affinities 0.3 and 0.4 eV off on average, and up to 0.9 and 1.2; the surface energy is untested."}, "notes": ["The band edges are the crystal's own, and leave out the face's states in the gap.", "The cut breaks 18.2 Ba–F (2.58 to 2.88 Å) and 3.0 Ba–O (2.90 Å) bonds per nm², for the two new faces together.", "The slab is bare and stoichiometric. A learned potential (PET-OMat) chose its cut and starting positions, from which r²SCAN relaxed it, with its middle held. A reconstruction may have been missed.", "The remaining notes are on the crystal's structure and ground state.", "In a wide-gap oxide of Ti, V, Nb, Ta, Mo or W, the gap in r²SCAN is typically 0 to 15% below the measured edge of absorption, by our tests."], "caution": "Some of these results are doubtful; see the notes after them.", "values": {"surface_energy_J_per_m2": 0.48, "ionisation_energy_eV": 7.67, "electron_affinity_eV": 3.22, "ionisation_energy_hse06_eV": 8.59, "electron_affinity_hse06_eV": 2.72, "gap_at_face_eV": 4.25, "filled_surface_states_above_valence_top_eV": 0.2, "tensile_surface_stress_averaged_over_directions_N_per_m": 0.4, "outer_atoms_move_out_from_slab_middle_A": {"F": -0.04}}, "structure": {"cell": {"a": 11.411, "b": 9.306, "c": 7.224, "beta": 126.73}, "sites": [["Ba", "4a", 0, 0.1203, 0], ["Ba", "4a", 0.2027, 0.3265, 0.655], ["Ti", "4a", 0.3767, 0.0063, 0.569], ["O", "4a", 0.3723, 0.0632, 0.7934], ["F", "4a", 0.0018, 0.1456, 0.3719], ["F", "4a", 0.0584, 0.4053, 0.1771], ["F", "4a", 0.1872, 0.0863, 0.8903], ["F", "4a", 0.2814, 0.1823, 0.3906], ["F", "4a", 0.3165, 0.4585, 0.0477], ["F", "4a", 0.4769, 0.1687, 0.209]], "relaxed_in": "r²SCAN", "starting_structure": "a measured one from the Crystallography Open Database", "slab": {"atoms": 100, "thickness_A": 23.3, "surface_cell": {"a": 7.22, "b": 9.15, "gamma": 92.5}}}, "ground_state": {"method": "r²SCAN", "program": "dft", "energy_above_hull_meV_per_atom": 7, "magnetic_order": "none"}, "notes_on_the_results": {"notes": ["Relaxing moves F atoms by up to 2.1 Å, so the values are of a face that has rearranged, and may no longer end as it was cut."]}, "run_times": {"this_property": ["The learned potential PET-OMat, first guess at the structure, which DFT may not use (20 atoms): 8 s on 4 vCPUs (Intel Xeon).", "The learned potential PET-OMat, screening and relaxations of candidate slabs, 5 runs (at most 128 atoms): from 2.1 min (1 face) to 13 min (12 faces) on 16 vCPUs, summing to 24 min.", "r²SCAN relaxation in a fixed cell, 2 runs (6 k-points, cell with vacuum, 9 steps): 47 s (60 atoms) and 1.7 min (100 atoms) on 16 vCPUs (AMD EPYC).", "r²SCAN single point, 15 runs: from 20 s (40 atoms, 30 k-points) to 7.0 min (60 atoms, 64 k-points, cell with vacuum) on 16 vCPUs (AMD EPYC), summing to 27 min.", "r²SCAN single point, 5 runs (20 atoms): from 19 s to 34 s (both of those: 45 k-points) on 4 vCPUs (AMD EPYC), summing to 2.1 min.", "r²SCAN single point with band energies (100 atoms, 9 k-points, bands at 17 k-points, cell with vacuum): 3.0 min on 16 vCPUs (AMD EPYC).", "r²SCAN single point with band energies, 2 runs (20 atoms, bands at 1 k-point): 14 s (3×3×3 k-mesh) and 16 s (18 k-points) on 4 vCPUs (AMD EPYC).", "HSE06 single point with band energies (20 atoms, 18 k-points, bands at 2 k-points): 30 s on 16 vCPUs (AMD EPYC).", "HSE06 single point (60 atoms, 4 k-points, cell with vacuum): 21 min on 16 vCPUs (AMD EPYC).", "Together these used 21 vCPU-hours.", "These runs were for 7 cuts of its faces together."]}}